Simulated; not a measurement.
{"material": "amorphous Mg₀.₈Al₀.₂O₁.₁ on Ge", "family": "amorphous insulators on silicon, germanium and other cubic channels", "design": {"channel": "Ge", "host": "Mg", "guest": "Al", "share": 0.2, "nitrogen": 0}, "what": "one periodic stack of amorphous Mg₀.₈Al₀.₂O₁.₁ and Ge(001), with two interfaces", "formula": "Al16Mg64Ge88O104", "method": "A stack is periodic, with two abrupt interfaces on Ge(001), and has no native oxide, interlayer, hydrogen or fixed charge. The insulator has just enough extra anions to take the electrons of the faces' cut bonds. The insulator was melted and quenched between the faces by the learned potential PET-MAD, with every mass set to 25 u, under restraints that keep the channel whole, its back bonds free of anions, the anions apart and the film unpolarised. Then r²SCAN relaxed it for up to about eight steps at one k-point, with the channel's inner planes held, and lined up the two sides by the potentials at their atoms. The insulator's edges are medians over 6 cells of the glass alone, which PET-MAD quenched and r²SCAN relaxed. They are from PBE0 with 1/ε∞ of exact exchange, in one snapshot of PET-MAD's zero-point and 300 K vibrations. The channel's edges are HSE06's at r²SCAN's lattice, with the valence edge raised as spin–orbit coupling raises r²SCAN's. The code is our DFT code, but for the channel's lattice and spin–orbit shift and the glass's ε∞, which are VASP's.", "check_against_measurements": {"summary": "This method failed its check, against internal photoemission from one group on 12 channels and photoemission from seven groups on silicon. Between channels, a change in the insulator's conduction edge over the channel's valence edge was 0.68 eV off (root mean square), where 0.5 was allowed and predicting no change gives 0.70. A change of insulator was 0.69 eV off for electrons, against 0.64, and 0.87 for holes, against 0.92. Without silica, both were about twice as far off as predicting no change. Against internal photoemission, the conduction edges of insulators other than silica lay 0.5 eV too low on silicon, on average, and 0.5 eV too high on germanium. Barriers for holes were 0.7 eV too high on average, and Al₂O₃'s and HfO₂'s on silicon 0.9 to 2.3 eV too high. Nine of the alloy channels weren't compared, SiGe among them. The channel's gap, which the barrier for electrons subtracts, is unchecked, as are the density, the permittivity and the bonds.", "properties": {}}, "caveats": ["The potential feels no long-range field, and it sets where the ions near the interface end up, and so the interface's dipole. Melting eight pairs again in r²SCAN moved their mean barriers by up to 0.7 eV, and the standard errors leave that out.", "A stack has a gap if r²SCAN gives it over 0.3 eV at its one k-point. The others are averaged in, and the mean is unsound if they are the majority.", "By our own rule, a cell is partly crystallised if its cations' strongest Bragg peak is over half a perfect crystal's. Glassy ones have 0.15 to 0.4 of it, and some lie between.", "The hybrid's gaps of these glasses can miss those of real films by about 2 eV either way. Silica's is 9.9 eV against a measured 8.9 (Afanas'ev and Stesmans, 2000)."], "this_stack": {"electron_barrier_ev": 2.416, "hole_barrier_ev": 3.032, "r2scan_gap_at_one_k_point_ev": 0.28}, "mean_of_all_stacks": {"electron_barrier_ev": 2.696, "hole_barrier_ev": 2.753, "percent_with_a_gap": 80.0}, "partly_crystallised": false, "strongest_bragg_peak_of_the_cations": 0.214, "mean_atom_of_the_channel_faces": {"bonds_to_insulator_anions": 2.125, "bonds_to_insulator_cations": 0.25, "bonds_along_the_face": 0.0, "share_with_under_four_bonds": 0.062}, "largest_force_left_ev_angstrom": 0.049, "quench_ps": 14.4, "structure_from_learned_potential": {"lattice_angstrom": [[11.361, 0.0, 0.0], [0.0, 11.361, 0.0], [0.0, 0.0, 33.461]], "sites_fractional": [["Ge", 0.0023, 0.9685, 0.4319], ["Ge", 0.2686, 0.2771, 0.4221], ["Ge", 0.9745, 0.4874, 0.4205], ["Ge", 0.2501, 0.7478, 0.4351], ["Ge", 0.4501, 0.9898, 0.4319], ["Ge", 0.7668, 0.2734, 0.4167], ["Ge", 0.5027, 0.4813, 0.4208], ["Ge", 0.7668, 0.7607, 0.4212], ["Ge", 0.1263, 0.3837, 0.3807], ["Ge", 0.3657, 0.1242, 0.3814], ["Ge", 0.1349, 0.8621, 0.3838], ["Ge", 0.3772, 0.6344, 0.3865], ["Ge", 0.6276, 0.3739, 0.3743], ["Ge", 0.8896, 0.119, 0.3871], ["Ge", 0.6123, 0.8838, 0.3886], ["Ge", 0.8734, 0.6262, 0.3768], ["Ge", 0.0042, 0.2482, 0.3411], ["Ge", 0.2452, 0.9974, 0.34], ["Ge", 0.0032, 0.7528, 0.3391], ["Ge", 0.2548, 0.5085, 0.3407], ["Ge", 0.4965, 0.2436, 0.3387], ["Ge", 0.7496, 0.0018, 0.3438], ["Ge", 0.5034, 0.7527, 0.3419], ["Ge", 0.7501, 0.5027, 0.3362], ["Ge", 0.125, 0.125, 0.2971], ["Ge", 0.375, 0.375, 0.2971], ["Ge", 0.125, 0.625, 0.2971], ["Ge", 0.375, 0.875, 0.2971], ["Ge", 0.625, 0.125, 0.2971], ["Ge", 0.875, 0.375, 0.2971], ["Ge", 0.625, 0.625, 0.2971], ["Ge", 0.875, 0.875, 0.2971], ["Ge", 0.0, 0.0, 0.2546], ["Ge", 0.25, 0.25, 0.2546], ["Ge", 0.0, 0.5, 0.2546], ["Ge", 0.25, 0.75, 0.2546], ["Ge", 0.5, 0.0, 0.2546], ["Ge", 0.75, 0.25, 0.2546], ["Ge", 0.5, 0.5, 0.2546], ["Ge", 0.75, 0.75, 0.2546], ["Ge", 0.125, 0.375, 0.2122], ["Ge", 0.375, 0.125, 0.2122], ["Ge", 0.125, 0.875, 0.2122], ["Ge", 0.375, 0.625, 0.2122], ["Ge", 0.625, 0.375, 0.2122], ["Ge", 0.875, 0.125, 0.2122], ["Ge", 0.625, 0.875, 0.2122], ["Ge", 0.875, 0.625, 0.2122], ["Ge", 0.0, 0.25, 0.1698], ["Ge", 0.25, 0.0, 0.1698], ["Ge", 0.0, 0.75, 0.1698], ["Ge", 0.25, 0.5, 0.1698], ["Ge", 0.5, 0.25, 0.1698], ["Ge", 0.75, 0.0, 0.1698], ["Ge", 0.5, 0.75, 0.1698], ["Ge", 0.75, 0.5, 0.1698], ["Ge", 0.125, 0.125, 0.1273], ["Ge", 0.375, 0.375, 0.1273], ["Ge", 0.125, 0.625, 0.1273], ["Ge", 0.375, 0.875, 0.1273], ["Ge", 0.625, 0.125, 0.1273], ["Ge", 0.875, 0.375, 0.1273], ["Ge", 0.625, 0.625, 0.1273], ["Ge", 0.875, 0.875, 0.1273], ["Ge", 0.0078, 0.9999, 0.083], ["Ge", 0.2521, 0.2505, 0.0833], ["Ge", 0.0079, 0.4955, 0.0821], ["Ge", 0.2481, 0.7516, 0.0833], ["Ge", 0.4992, 0.0056, 0.0841], ["Ge", 0.7486, 0.2508, 0.0826], ["Ge", 0.5048, 0.4988, 0.0834], ["Ge", 0.7548, 0.7439, 0.0869], ["Ge", 0.1226, 0.36, 0.0374], ["Ge", 0.3678, 0.1174, 0.0381], ["Ge", 0.1353, 0.8847, 0.0369], ["Ge", 0.3701, 0.6185, 0.0425], ["Ge", 0.6312, 0.3791, 0.0366], ["Ge", 0.8858, 0.131, 0.0414], ["Ge", 0.6311, 0.8702, 0.0484], ["Ge", 0.8811, 0.6321, 0.0423], ["Ge", 0.9374, 0.2616, 0.983], ["Ge", 0.2688, 0.9757, 0.9819], ["Ge", 0.9884, 0.7707, 0.9974], ["Ge", 0.2699, 0.4802, 0.9931], ["Ge", 0.4857, 0.2661, 0.9948], ["Ge", 0.7753, 0.9737, 0.0072], ["Ge", 0.4894, 0.766, 0.0064], ["Ge", 0.7801, 0.4949, 0.9967], ["O", 0.9934, 0.0829, 0.6931], ["O", 0.7478, 0.6966, 0.4688], ["O", 0.0276, 0.5266, 0.795], ["O", 0.8513, 0.2839, 0.6702], ["O", 0.5976, 0.3435, 0.6745], ["O", 0.457, 0.04, 0.7741], ["O", 0.8071, 0.2903, 0.5871], ["O", 0.9411, 0.011, 0.8061], ["Al", 0.0464, 0.6039, 0.6279], ["O", 0.2972, 0.6963, 0.8876], ["O", 0.6641, 0.0539, 0.5333], ["Mg", 0.8677, 0.8747, 0.626], ["O", 0.5546, 0.2321, 0.9416], ["Mg", 0.3076, 0.0071, 0.8079], ["Mg", 0.256, 0.2571, 0.6521], ["Mg", 0.3855, 0.1288, 0.8998], ["O", 0.6641, 0.0853, 0.626], ["O", 0.1554, 0.7227, 0.7542], ["O", 0.5071, 0.9995, 0.8982], ["O", 0.8851, 0.8585, 0.4405], ["O", 0.5552, 0.7466, 0.9572], ["O", 0.2708, 0.3116, 0.812], ["O", 0.3129, 0.6737, 0.6876], ["Mg", 0.9541, 0.1495, 0.8889], ["O", 0.6426, 0.916, 0.8303], ["Mg", 0.4029, 0.4025, 0.7229], ["O", 0.5912, 0.6621, 0.8006], ["O", 0.6, 0.4074, 0.812], ["Mg", 0.5893, 0.151, 0.7631], ["Al", 0.7034, 0.1576, 0.9383], ["Mg", 0.5132, 0.3205, 0.4851], ["Mg", 0.1738, 0.9613, 0.8919], ["Mg", 0.6287, 0.1743, 0.5767], ["Mg", 0.0235, 0.5143, 0.9445], ["O", 0.058, 0.9748, 0.4813], ["O", 0.414, 0.9009, 0.986], ["Al", 0.3318, 0.9754, 0.6605], ["O", 0.4386, 0.0742, 0.6793], ["O", 0.6465, 0.7272, 0.6978], ["Al", 0.7313, 0.3203, 0.7009], ["O", 0.1713, 0.4338, 0.9502], ["Mg", 0.8254, 0.1568, 0.6253], ["O", 0.2612, 0.0814, 0.8599], ["Al", 0.272, 0.7771, 0.7248], ["Al", 0.7622, 0.8087, 0.7185], ["Mg", 0.4882, 0.6655, 0.7006], ["Mg", 0.5364, 0.889, 0.7772], ["O", 0.5358, 0.8686, 0.5559], ["Mg", 0.827, 0.0403, 0.7102], ["O", 0.2095, 0.8837, 0.9427], ["Mg", 0.1906, 0.5584, 0.7756], ["Al", 0.7093, 0.1697, 0.5023], ["Mg", 0.3571, 0.6739, 0.6301], ["O", 0.423, 0.7743, 0.7471], ["O", 0.4823, 0.4691, 0.8945], ["Mg", 0.6477, 0.5179, 0.7665], ["Al", 0.7139, 0.3097, 0.8294], ["O", 0.7175, 0.9288, 0.7509], ["Mg", 0.1927, 0.254, 0.9473], ["O", 0.4617, 0.146, 0.5742], ["O", 0.7051, 0.8065, 0.6059], ["Mg", 0.3166, 0.4454, 0.9142], ["O", 0.2533, 0.9209, 0.7037], ["O", 0.5603, 0.7117, 0.8802], ["O", 0.3614, 0.4028, 0.6646], ["O", 0.4951, 0.2226, 0.8617], ["Mg", 0.2129, 0.9121, 0.5014], ["Mg", 0.6833, 0.4104, 0.5641], ["O", 0.4607, 0.2667, 0.7525], ["O", 0.0179, 0.5638, 0.4616], ["O", 0.8022, 0.7891, 0.8962], ["Mg", 0.5048, 0.8636, 0.8631], ["O", 0.6838, 0.02, 0.9651], ["O", 0.0214, 0.2136, 0.941], ["O", 0.3918, 0.6725, 0.5722], ["O", 0.3357, 0.8865, 0.4502], ["Mg", 0.7106, 0.7533, 0.8421], ["O", 0.6735, 0.2147, 0.4534], ["O", 0.2802, 0.1005, 0.9489], ["O", 0.4, 0.8686, 0.6288], ["O", 0.5815, 0.4811, 0.4662], ["O", 0.1995, 0.595, 0.6193], ["Al", 0.0021, 0.8997, 0.8372], ["Mg", 0.5837, 0.5536, 0.8504], ["O", 0.1644, 0.4749, 0.5369], ["O", 0.9657, 0.5067, 0.8904], ["O", 0.9365, 0.6643, 0.5335], ["Mg", 0.5688, 0.9243, 0.6164], ["O", 0.3811, 0.3291, 0.5202], ["O", 0.3702, 0.3594, 0.9738], ["O", 0.8248, 0.8953, 0.6806], ["O", 0.9217, 0.4245, 0.9816], ["Mg", 0.4839, 0.0227, 0.5294], ["O", 0.1518, 0.8491, 0.8424], ["Mg", 0.0024, 0.4149, 0.8423], ["Al", 0.9003, 0.2944, 0.5412], ["Al", 0.2783, 0.751, 0.8392], ["O", 0.1842, 0.0883, 0.7764], ["O", 0.5162, 0.5902, 0.6451], ["O", 0.7482, 0.5861, 0.8638], ["O", 0.9353, 0.0369, 0.603], ["O", 0.2271, 0.198, 0.7072], ["Mg", 0.8467, 0.6121, 0.5809], ["O", 0.2384, 0.4478, 0.7353], ["Mg", 0.4442, 0.3099, 0.81], ["O", 0.4885, 0.5417, 0.743], ["O", 0.3211, 0.6258, 0.8084], ["Mg", 0.9882, 0.6946, 0.7749], ["O", 0.2777, 0.2811, 0.5919], ["Mg", 0.0217, 0.7874, 0.5605], ["Mg", 0.7979, 0.4593, 0.8994], ["Mg", 0.8895, 0.7731, 0.4939], ["O", 0.6991, 0.1714, 0.7172], ["O", 0.9873, 0.4957, 0.5942], ["O", 0.2295, 0.0602, 0.6322], ["O", 0.7956, 0.5502, 0.6403], ["O", 0.7774, 0.4404, 0.7323], ["Mg", 0.2091, 0.7152, 0.9369], ["O", 0.8549, 0.3914, 0.4362], ["Mg", 0.1965, 0.2907, 0.7574], ["O", 0.9214, 0.7706, 0.8249], ["Mg", 0.0298, 0.1536, 0.7958], ["O", 0.019, 0.2791, 0.754], ["Mg", 0.6739, 0.6695, 0.6439], ["Al", 0.4175, 0.2981, 0.5689], ["O", 0.6834, 0.581, 0.5527], ["O", 0.8803, 0.8827, 0.9765], ["Mg", 0.2368, 0.6151, 0.5576], ["Al", 0.4478, 0.6519, 0.7794], ["Mg", 0.0158, 0.2565, 0.6953], ["Mg", 0.6892, 0.6865, 0.9211], ["Mg", 0.9508, 0.0469, 0.5368], ["O", 0.0577, 0.2401, 0.8496], ["O", 0.03, 0.5415, 0.6764], ["O", 0.7906, 0.2532, 0.964], ["O", 0.7409, 0.5424, 0.9482], ["Al", 0.5473, 0.3274, 0.8964], ["O", 0.6314, 0.2833, 0.5278], ["Mg", 0.1212, 0.373, 0.5879], ["Al", 0.5029, 0.4333, 0.6437], ["Mg", 0.7139, 0.8989, 0.5517], ["O", 0.6979, 0.3278, 0.8833], ["Mg", 0.0065, 0.5184, 0.5187], ["Mg", 0.3702, 0.1251, 0.7317], ["O", 0.5304, 0.3748, 0.5955], ["Mg", 0.9044, 0.6621, 0.8709], ["O", 0.8601, 0.6981, 0.7363], ["O", 0.0503, 0.2616, 0.5476], ["O", 0.8501, 0.4296, 0.5225], ["Mg", 0.9183, 0.4098, 0.7687], ["Mg", 0.0627, 0.0971, 0.6366], ["O", 0.3116, 0.9899, 0.5397], ["Mg", 0.1404, 0.0462, 0.7215], ["O", 0.1933, 0.2397, 0.464], ["Mg", 0.2937, 0.1063, 0.5808], ["Mg", 0.2076, 0.3225, 0.5146], ["Mg", 0.4442, 0.6504, 0.917], ["O", 0.1855, 0.7849, 0.5436], ["Mg", 0.5564, 0.6926, 0.5629], ["Mg", 0.6183, 0.0799, 0.8592], ["O", 0.7765, 0.0934, 0.8966], ["Mg", 0.8672, 0.5746, 0.6954], ["O", 0.8596, 0.1717, 0.5117], ["O", 0.3846, 0.8556, 0.824], ["Mg", 0.894, 0.4007, 0.6299], ["O", 0.324, 0.5896, 0.9553], ["Mg", 0.3506, 0.8415, 0.568], ["Mg", 0.733, 0.5385, 0.4948], ["Al", 0.2156, 0.2316, 0.8524], ["O", 0.692, 0.1613, 0.8113], ["O", 0.4043, 0.3592, 0.4346], ["O", 0.277, 0.2875, 0.8967], ["O", 0.8537, 0.3588, 0.8195], ["O", 0.0461, 0.6838, 0.9568], ["Mg", 0.213, 0.5259, 0.6822], ["O", 0.4884, 0.069, 0.4732], ["O", 0.079, 0.2798, 0.6404], ["Mg", 0.7721, 0.9961, 0.8013], ["O", 0.9716, 0.7359, 0.6138], ["Mg", 0.5791, 0.1609, 0.6703], ["Mg", 0.5437, 0.9281, 0.948], ["O", 0.9988, 0.9776, 0.8854], ["O", 0.8824, 0.8896, 0.5377], ["Mg", 0.8544, 0.9338, 0.917]]}, "structure_after_r2scan": {"lattice_angstrom": [[11.361, 0.0, 0.0], [0.0, 11.361, 0.0], [0.0, 0.0, 33.461]], "sites_fractional": [["Ge", 0.996, 0.9612, 0.4284], ["Ge", 0.2706, 0.2762, 0.4231], ["Ge", 0.9852, 0.4633, 0.4267], ["Ge", 0.2487, 0.7463, 0.4362], ["Ge", 0.4479, 0.9826, 0.4336], ["Ge", 0.7626, 0.2664, 0.4193], ["Ge", 0.5019, 0.486, 0.4195], ["Ge", 0.7588, 0.7593, 0.4217], ["Ge", 0.1267, 0.376, 0.3789], ["Ge", 0.3679, 0.121, 0.3824], ["Ge", 0.1336, 0.8574, 0.3825], ["Ge", 0.3728, 0.6355, 0.3854], ["Ge", 0.6296, 0.3728, 0.3752], ["Ge", 0.8849, 0.1167, 0.3863], ["Ge", 0.6091, 0.8809, 0.3867], ["Ge", 0.8799, 0.6172, 0.383], ["Ge", 0.0002, 0.2447, 0.3406], ["Ge", 0.244, 0.9963, 0.3404], ["Ge", 0.9994, 0.7469, 0.3402], ["Ge", 0.254, 0.5063, 0.3407], ["Ge", 0.4967, 0.244, 0.3395], ["Ge", 0.7477, 0.0, 0.3434], ["Ge", 0.5001, 0.7503, 0.341], ["Ge", 0.7536, 0.5034, 0.3382], ["Ge", 0.125, 0.125, 0.2971], ["Ge", 0.375, 0.375, 0.2971], ["Ge", 0.125, 0.625, 0.2971], ["Ge", 0.375, 0.875, 0.2971], ["Ge", 0.625, 0.125, 0.2971], ["Ge", 0.875, 0.375, 0.2971], ["Ge", 0.625, 0.625, 0.2971], ["Ge", 0.875, 0.875, 0.2971], ["Ge", 0.0, 0.0, 0.2546], ["Ge", 0.25, 0.25, 0.2546], ["Ge", 0.0, 0.5, 0.2546], ["Ge", 0.25, 0.75, 0.2546], ["Ge", 0.5, 0.0, 0.2546], ["Ge", 0.75, 0.25, 0.2546], ["Ge", 0.5, 0.5, 0.2546], ["Ge", 0.75, 0.75, 0.2546], ["Ge", 0.125, 0.375, 0.2122], ["Ge", 0.375, 0.125, 0.2122], ["Ge", 0.125, 0.875, 0.2122], ["Ge", 0.375, 0.625, 0.2122], ["Ge", 0.625, 0.375, 0.2122], ["Ge", 0.875, 0.125, 0.2122], ["Ge", 0.625, 0.875, 0.2122], ["Ge", 0.875, 0.625, 0.2122], ["Ge", 0.0, 0.25, 0.1698], ["Ge", 0.25, 0.0, 0.1698], ["Ge", 0.0, 0.75, 0.1698], ["Ge", 0.25, 0.5, 0.1698], ["Ge", 0.5, 0.25, 0.1698], ["Ge", 0.75, 0.0, 0.1698], ["Ge", 0.5, 0.75, 0.1698], ["Ge", 0.75, 0.5, 0.1698], ["Ge", 0.125, 0.125, 0.1273], ["Ge", 0.375, 0.375, 0.1273], ["Ge", 0.125, 0.625, 0.1273], ["Ge", 0.375, 0.875, 0.1273], ["Ge", 0.625, 0.125, 0.1273], ["Ge", 0.875, 0.375, 0.1273], ["Ge", 0.625, 0.625, 0.1273], ["Ge", 0.875, 0.875, 0.1273], ["Ge", 0.0034, 0.0018, 0.0843], ["Ge", 0.2493, 0.2522, 0.0837], ["Ge", 0.0039, 0.4971, 0.0831], ["Ge", 0.2448, 0.753, 0.0844], ["Ge", 0.4957, 0.008, 0.0852], ["Ge", 0.7451, 0.252, 0.084], ["Ge", 0.5017, 0.5006, 0.0843], ["Ge", 0.7511, 0.746, 0.0879], ["Ge", 0.1105, 0.3562, 0.0388], ["Ge", 0.362, 0.1168, 0.0389], ["Ge", 0.1255, 0.8827, 0.0389], ["Ge", 0.3608, 0.615, 0.044], ["Ge", 0.6232, 0.3761, 0.0382], ["Ge", 0.8745, 0.1264, 0.0431], ["Ge", 0.6195, 0.8664, 0.0499], ["Ge", 0.8714, 0.629, 0.0435], ["Ge", 0.9181, 0.257, 0.9862], ["Ge", 0.2545, 0.978, 0.9861], ["Ge", 0.9753, 0.7701, 0.0003], ["Ge", 0.2514, 0.4783, 0.996], ["Ge", 0.4725, 0.2686, 0.9974], ["Ge", 0.7606, 0.9711, 0.01], ["Ge", 0.4751, 0.7636, 0.0093], ["Ge", 0.767, 0.4925, 0.999], ["O", 0.9651, 0.0933, 0.6985], ["O", 0.7317, 0.7125, 0.4708], ["O", 0.9986, 0.5335, 0.7995], ["O", 0.8204, 0.2955, 0.6724], ["O", 0.5689, 0.3513, 0.6769], ["O", 0.4292, 0.0465, 0.7777], ["O", 0.7576, 0.3041, 0.5903], ["O", 0.9102, 0.0183, 0.8124], ["Al", 0.0142, 0.611, 0.6313], ["O", 0.2862, 0.7238, 0.892], ["O", 0.634, 0.0676, 0.5386], ["Mg", 0.8382, 0.8816, 0.6314], ["O", 0.5368, 0.2328, 0.9458], ["Mg", 0.2798, 0.012, 0.81], ["Mg", 0.2279, 0.2655, 0.6562], ["Mg", 0.3614, 0.1268, 0.9032], ["O", 0.6249, 0.0963, 0.6279], ["O", 0.1261, 0.7302, 0.7583], ["O", 0.4823, 0.9971, 0.9027], ["O", 0.8721, 0.8627, 0.4388], ["O", 0.5395, 0.7406, 0.9608], ["O", 0.2498, 0.3079, 0.8148], ["O", 0.283, 0.6792, 0.692], ["Mg", 0.9284, 0.1467, 0.8894], ["O", 0.6134, 0.9164, 0.8348], ["Mg", 0.372, 0.4065, 0.7265], ["O", 0.5616, 0.6622, 0.8046], ["O", 0.5763, 0.4071, 0.8163], ["Mg", 0.567, 0.1496, 0.7652], ["Al", 0.6842, 0.1576, 0.9419], ["Mg", 0.4864, 0.3579, 0.4898], ["Mg", 0.1493, 0.9565, 0.8946], ["Mg", 0.59, 0.1925, 0.5789], ["Mg", 0.0075, 0.5122, 0.9469], ["O", 0.0492, 0.9604, 0.477], ["O", 0.3965, 0.894, 0.988], ["Al", 0.299, 0.9816, 0.6632], ["O", 0.4099, 0.0777, 0.6813], ["O", 0.613, 0.736, 0.7023], ["Al", 0.701, 0.3273, 0.7038], ["O", 0.1525, 0.4253, 0.9539], ["Mg", 0.7848, 0.1703, 0.6287], ["O", 0.2365, 0.0786, 0.8639], ["Al", 0.242, 0.7838, 0.7283], ["Al", 0.7294, 0.8146, 0.7233], ["Mg", 0.4567, 0.6702, 0.7049], ["Mg", 0.5035, 0.8929, 0.7817], ["O", 0.5074, 0.8797, 0.5608], ["Mg", 0.8002, 0.0462, 0.713], ["O", 0.1847, 0.8911, 0.9477], ["Mg", 0.1605, 0.5664, 0.7789], ["Al", 0.6749, 0.1757, 0.5037], ["Mg", 0.3271, 0.6835, 0.6348], ["O", 0.3916, 0.7772, 0.7517], ["O", 0.462, 0.4679, 0.8987], ["Mg", 0.6164, 0.5192, 0.7697], ["Al", 0.6903, 0.3084, 0.8328], ["O", 0.6845, 0.936, 0.755], ["Mg", 0.1632, 0.2477, 0.9479], ["O", 0.424, 0.1672, 0.5697], ["O", 0.6765, 0.8163, 0.6103], ["Mg", 0.2996, 0.4363, 0.9194], ["O", 0.2246, 0.9275, 0.7071], ["O", 0.5399, 0.7113, 0.884], ["O", 0.3324, 0.4096, 0.6684], ["O", 0.4722, 0.2207, 0.8659], ["Mg", 0.1907, 0.9087, 0.5045], ["Mg", 0.6421, 0.4247, 0.5663], ["O", 0.4416, 0.2709, 0.7545], ["O", 0.0555, 0.4916, 0.4712], ["O", 0.7821, 0.787, 0.9006], ["Mg", 0.4727, 0.8599, 0.8675], ["O", 0.6675, 0.0174, 0.9683], ["O", 0.9941, 0.2091, 0.9428], ["O", 0.3641, 0.68, 0.5769], ["O", 0.3341, 0.8816, 0.4512], ["Mg", 0.6845, 0.7556, 0.8456], ["O", 0.6602, 0.2104, 0.4527], ["O", 0.2645, 0.1062, 0.9548], ["O", 0.369, 0.8739, 0.6326], ["O", 0.5715, 0.4987, 0.4664], ["O", 0.1675, 0.6087, 0.6242], ["Al", 0.9745, 0.9027, 0.8405], ["Mg", 0.5603, 0.5539, 0.8534], ["O", 0.1318, 0.4799, 0.5462], ["O", 0.9465, 0.5078, 0.8933], ["O", 0.9059, 0.6777, 0.5321], ["Mg", 0.5372, 0.9335, 0.621], ["O", 0.3559, 0.3831, 0.524], ["O", 0.3633, 0.3684, 0.9777], ["O", 0.7974, 0.8981, 0.686], ["O", 0.9068, 0.4199, 0.9847], ["Mg", 0.4559, 0.0296, 0.5321], ["O", 0.1218, 0.8462, 0.8461], ["Mg", 0.9823, 0.415, 0.8451], ["Al", 0.8552, 0.3035, 0.5453], ["Al", 0.2527, 0.7582, 0.842], ["O", 0.1502, 0.0894, 0.7813], ["O", 0.4857, 0.5974, 0.6493], ["O", 0.7255, 0.5861, 0.8669], ["O", 0.8942, 0.0458, 0.6118], ["O", 0.2056, 0.2031, 0.7119], ["Mg", 0.8155, 0.629, 0.5839], ["O", 0.2081, 0.454, 0.7393], ["Mg", 0.4225, 0.3061, 0.8125], ["O", 0.4575, 0.5445, 0.7471], ["O", 0.2917, 0.6291, 0.8134], ["Mg", 0.9586, 0.7015, 0.7777], ["O", 0.2456, 0.2885, 0.5957], ["Mg", 0.9934, 0.7971, 0.5629], ["Mg", 0.7792, 0.4577, 0.9002], ["Mg", 0.8644, 0.8054, 0.4965], ["O", 0.6724, 0.1765, 0.7189], ["O", 0.9515, 0.5056, 0.5971], ["O", 0.198, 0.065, 0.634], ["O", 0.7629, 0.5631, 0.6443], ["O", 0.7473, 0.4439, 0.7365], ["Mg", 0.1925, 0.7229, 0.9404], ["O", 0.8588, 0.3768, 0.4386], ["Mg", 0.1678, 0.2966, 0.7608], ["O", 0.8905, 0.7766, 0.8277], ["Mg", 0.9988, 0.1584, 0.7986], ["O", 0.9905, 0.2878, 0.758], ["Mg", 0.6412, 0.6801, 0.6484], ["Al", 0.3773, 0.3185, 0.5702], ["O", 0.6542, 0.5952, 0.5558], ["O", 0.8671, 0.882, 0.9802], ["Mg", 0.208, 0.6211, 0.5647], ["Al", 0.4179, 0.654, 0.7834], ["Mg", 0.9814, 0.268, 0.699], ["Mg", 0.6702, 0.6806, 0.9234], ["Mg", 0.9131, 0.0772, 0.5512], ["O", 0.0351, 0.241, 0.8529], ["O", 0.9982, 0.5534, 0.6804], ["O", 0.7674, 0.2484, 0.9712], ["O", 0.7254, 0.5375, 0.9509], ["Al", 0.527, 0.3261, 0.8995], ["O", 0.6017, 0.2973, 0.5272], ["Mg", 0.0862, 0.3653, 0.5907], ["Al", 0.472, 0.4411, 0.6471], ["Mg", 0.6869, 0.9158, 0.5574], ["O", 0.6772, 0.325, 0.8872], ["Mg", 0.9781, 0.5249, 0.526], ["Mg", 0.3481, 0.1311, 0.734], ["O", 0.4956, 0.3841, 0.5983], ["Mg", 0.8822, 0.6624, 0.8724], ["O", 0.8251, 0.7021, 0.7413], ["O", 0.9884, 0.2449, 0.5629], ["O", 0.8225, 0.4418, 0.5253], ["Mg", 0.8885, 0.417, 0.773], ["Mg", 0.0307, 0.1107, 0.6407], ["O", 0.2845, 0.9932, 0.5422], ["Mg", 0.1136, 0.0548, 0.7253], ["O", 0.1997, 0.2547, 0.4671], ["Mg", 0.2607, 0.1168, 0.5815], ["Mg", 0.1955, 0.3937, 0.5023], ["Mg", 0.4228, 0.6492, 0.92], ["O", 0.1577, 0.7882, 0.5473], ["Mg", 0.5272, 0.7055, 0.5667], ["Mg", 0.5909, 0.0773, 0.8626], ["O", 0.7539, 0.0928, 0.9002], ["Mg", 0.8358, 0.583, 0.6989], ["O", 0.8241, 0.1817, 0.5146], ["O", 0.358, 0.862, 0.8261], ["Mg", 0.8498, 0.4142, 0.6314], ["O", 0.2979, 0.5889, 0.9568], ["Mg", 0.3221, 0.8487, 0.5722], ["Mg", 0.7133, 0.5607, 0.4997], ["Al", 0.1922, 0.2285, 0.8547], ["O", 0.6656, 0.1613, 0.8148], ["O", 0.3979, 0.37, 0.4357], ["O", 0.2539, 0.2837, 0.8995], ["O", 0.8307, 0.3585, 0.8244], ["O", 0.0316, 0.6823, 0.9601], ["Mg", 0.1811, 0.5329, 0.6856], ["O", 0.4856, 0.0583, 0.4754], ["O", 0.0551, 0.2891, 0.6467], ["Mg", 0.7434, 0.9962, 0.8053], ["O", 0.9388, 0.7427, 0.6154], ["Mg", 0.5466, 0.1706, 0.6732], ["Mg", 0.529, 0.9228, 0.9507], ["O", 0.9754, 0.9765, 0.8893], ["O", 0.8594, 0.9107, 0.5428], ["Mg", 0.8329, 0.9327, 0.9203]]}, "definitions": "The barrier for holes is the channel's valence edge less the insulator's, and that for electrons is the insulator's conduction edge less the channel's. By our own rule, the glass's valence edge passes over one filled level for every 20 anions, which in oxides usually puts it 0.2 to 0.7 eV under the highest, and with nitrogen can put it further. Its conduction edge passes over up to as many empty levels that are spread over fewer than ten atoms.", "run_times": ["r²SCAN and HSE06 on the channel's crystal in our DFT code (8 atoms): 44 s on 16 vCPUs (Intel Xeon).", "melt, quench and vibrations of the glass with PET-MAD, 6 runs (126 atoms): 2,616 to 4,400 s each on 4 vCPUs (AMD EPYC).", "r²SCAN relaxation of the glass in our DFT code, 6 runs (126 atoms): 61 to 354 s each on 16 vCPUs (AMD EPYC, Intel Xeon).", "levels of the glass in our DFT code, once with HSE06 and twice with dielectric-dependent PBE0, 6 runs (126 atoms): 252 to 393 s each on 16 vCPUs (AMD EPYC, Intel Xeon).", "melt and quench of the insulator on the channel with PET-MAD, 10 runs (272 atoms): 838 to 3,652 s each on 16 vCPUs (AMD EPYC, Intel Xeon).", "r²SCAN relaxation of the stack in our DFT code, 10 runs (272 atoms): 237 to 518 s each on 16 vCPUs (AMD EPYC, Intel Xeon)."]}